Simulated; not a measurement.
{"formula": "NaCo(SO4)F·2H2O", "space_group": "P2_1/m", "property": "magnetic ground state among collinear orders", "method": {"name": "r²SCAN+U (U = 2.3 eV on Co)", "program": "dft", "known_error": "On oxides and halides with a U in our tests, it told rightly whether a magnet has a net moment or is an antiferromagnet in 158 of 184, missed measured ordered moments by 0.3 μB on average, and gave an order to 10 of 11 that really have none. Its competing phases and elements may have used one too. Put on one zero, their energies agreed within 0.13 meV per atom in nine of ten, but about one magnetic run in fifty ended in another state."}, "notes": ["The moments are spins alone, and a site's is that within a sphere whose radius is about 0.4 of its atom's shortest bond.", "In our tests on oxides, the gap in r²SCAN with a U missed measured ones by 0.5 eV on average, and was about as often too wide as too narrow."], "caution": "Some of these results are doubtful; see the notes after them.", "structure": {"cell": {"a": 5.695, "b": 7.279, "c": 7.184, "beta": 113.67}, "sites": [["Na", "2e", 0.3763, 0.25, 0.805], ["Co", "2a", 0, 0, 0], ["H", "4f", 0.2974, 0.5904, 0.3777], ["H", "4f", 0.4244, 0.0715, 0.3065], ["S", "2e", 0.8522, 0.25, 0.3058], ["O", "2e", 0.1159, 0.25, 0.4557], ["O", "2e", 0.6688, 0.25, 0.4093], ["O", "4f", 0.2067, 0.5838, 0.8266], ["O", "4f", 0.3319, 0.5449, 0.2634], ["F", "2e", 0.1423, 0.25, 0.9887]], "relaxed_in": "r²SCAN+U (U = 2.3 eV on Co)", "starting_structure": "a measured one, of the deuterated compound, from the Crystallography Open Database"}, "values": {"magnetic_order": "antiferromagnetic", "kind_of_order_is_decided_in_this_method": true, "net_moment_μB_per_formula_unit": 0.0, "site_moments_μB": {"Co": [2.61, -2.61]}, "list_of_orders": [{"order": "the ground state's order (spins opposed in all of the Co–Co pairs at 3.65 Å, all at 5.72 Å, none at 7.13 Å and all at 7.15 Å)", "energy_meV_per_magnetic_atom": -14.9}, {"order": "spins opposed in all of the Co–Co pairs at 3.65 Å, none at 5.72 Å, all at 7.13 Å and all at 7.15 Å", "energy_meV_per_magnetic_atom": -14.8}, {"order": "spins opposed in all of the Co–Co pairs at 3.65 Å, all at 5.72 Å, all at 7.13 Å and none at 7.15 Å", "energy_meV_per_magnetic_atom": -14.8}, {"order": "spins opposed in all of the Co–Co pairs at 3.65 Å, none at 5.72 Å, none at 7.13 Å and none at 7.15 Å", "energy_meV_per_magnetic_atom": -5.6}, {"order": "parallel spins", "energy_meV_per_magnetic_atom": 0}]}, "ground_state": {"method": "r²SCAN+U", "program": "dft", "energy_above_hull_meV_per_atom": 0}, "notes_on_the_results": {"notes": ["By their coarse meshes of k-points, the list's energies can be several meV off.", "Spins are opposed in all of the Co–Co pairs at 3.64 Å. The spins form alternating (120) layers, 3.0 Å apart.", "This is the lowest state found from 13 collinear starts. The list's distances and energies, per Co, are from rougher runs with fewer k-points, on the structure relaxed from parallel spins. With the two compared states relaxed and with the full k-points, this state lies 19.7 meV per Co below parallel spins. The list leaves out further states, from −2.9 up.", "The electrons with a U may settle in several states, and this is the lowest that a search found in this cell."]}}